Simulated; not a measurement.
{"formula": "Sr3Ga4O9", "space_group": "P-1", "property": "relaxed structure and formation energy", "method": {"name": "r²SCAN", "program": "dft", "known_error": "On oxides and halides in our tests, it missed measured formation enthalpies by 0.07 eV per atom and volumes by 1% on average. Its competing phases and elements may have used any of our builds. Put on one zero, their energies agreed within 0.13 meV per atom in nine of ten, but about one magnetic run in fifty ended in another state."}, "notes": ["A learned potential took the relaxation's first steps, and DFT finished it. No distortion of lower symmetry was looked for, except any that an order of spins or orbitals brings, so the crystal may be unstable against one.", "The hull is built from a list of measured and predicted phases of these elements, in the same method. Most of those were relaxed by a learned potential and then loosely by DFT, which in a few left the potential's cell as it was.", "A label such as Sr1 counts that element's sites, in the structure's order.", "The formation energy is relative to fcc Sr (ferromagnetic in r²SCAN, unlike the real metal; the moments lower that metal by about 8 meV per Sr atom), α-Ga and O₂ molecules.", "Our list of phases has no other structure of this formula, so none was compared.", "The gap in r²SCAN is typically 20 to 30% too narrow, by our tests."], "values": {"formation_energy_eV_per_atom": -2.548, "energy_above_hull_meV_per_atom": 0, "cohesive_energy_eV_per_atom": 5.19, "band_gap_eV": 3.55, "gap_is_direct": false, "least_direct_gap_eV": 3.61, "density_g_per_cm3": 4.7, "volume_Å3_per_atom": 15.14, "magnetic_order": "none", "dimensions_of_bonding": 3, "is_polar": false, "nearest_neighbours_Å": {"Ga–O": 1.81, "Sr–O": 2.39}, "neighbours": {"Sr1": "7 O (6 at 2.45 to 2.73 and 1 at 3.30 Å) [1 more O at 3.53 Å]", "Sr2": "6 O at 2.45 to 2.67 Å [distorted SrO₆ trigonal prism; 1 more O at 3.29 Å]", "Sr3": "7 O (5 at 2.39 to 2.65 and 2 at 3.11 to 3.14 Å)", "Ga1, Ga2, Ga3 and Ga4": "4 O at 1.81 to 1.89 Å [GaO₄ tetrahedron, angles 99 to 120°]", "O1 and O5": "1 Ga at 1.81 Å and 3 Sr at 2.39 to 2.67 Å", "O2 and O3": "2 Ga at 1.83 to 1.85 Å (110 to 124° apart) and 2 Sr (1 at 2.45 and 1 at 3.11 to 3.14 Å)", "O4, O7, O8 and O9": "2 Ga at 1.83 to 1.89 Å (106 to 127° apart) and 2 Sr at 2.53 to 2.73 Å", "O6": "2 Ga at 1.85 and 1.86 Å (118° apart) and 3 Sr (1 at 2.51, 1 at 3.29 and 1 at 3.30 Å)"}, "shortest_distances_of_other_pairs_Å": {"Ga–Ga": 3.0, "Sr–Ga": 3.27, "Sr–Sr": 3.75}, "lowest_mixture_of_other_formulas": [{"formula": "Sr5Ga6O14", "space_group": "P2_1/c", "share_of_atoms": 0.781, "formation_energy_eV_per_atom": -2.561, "structure_is_from": "the Materials Project"}, {"formula": "SrGa2O4", "space_group": "P2_1/c", "share_of_atoms": 0.219, "formation_energy_eV_per_atom": -2.46, "structure_is_from": "the Materials Project"}], "energy_above_that_mixture_meV_per_atom": -9}, "structure": {"cell": {"a": 6.752, "b": 8.037, "c": 9.721, "alpha": 85.1, "beta": 72.56, "gamma": 74.36}, "sites": [["Sr", "2i", 0.0587, 0.0521, 0.1889], ["Sr", "2i", 0.1855, 0.5684, 0.177], ["Sr", "2i", 0.3132, 0.2148, 0.4605], ["Ga", "2i", 0.2511, 0.7496, 0.4434], ["Ga", "2i", 0.3355, 0.5515, 0.7336], ["Ga", "2i", 0.3906, 0.1709, 0.8006], ["Ga", "2i", 0.4388, 0.8055, 0.919], ["O", "2i", 0.0195, 0.8168, 0.3761], ["O", "2i", 0.206, 0.3734, 0.7632], ["O", "2i", 0.2171, 0.7409, 0.6383], ["O", "2i", 0.2425, 0.0155, 0.8984], ["O", "2i", 0.292, 0.2423, 0.2027], ["O", "2i", 0.3016, 0.6359, 0.9123], ["O", "2i", 0.377, 0.5223, 0.371], ["O", "2i", 0.4104, 0.801, 0.1143], ["O", "2i", 0.4368, 0.8973, 0.3849]], "relaxed_in": "r²SCAN", "before_relaxation": {"source": "a calculated one from the Materials Project", "space_group": "P-1", "cell": {"a": 6.765, "b": 8.049, "c": 9.739, "alpha": 85.14, "beta": 72.61, "gamma": 74.33}, "sites": [["Sr", "2i", 0.0588, 0.0517, 0.1883], ["Sr", "2i", 0.186, 0.5682, 0.1769], ["Sr", "2i", 0.3124, 0.2154, 0.4607], ["Ga", "2i", 0.2512, 0.75, 0.4431], ["Ga", "2i", 0.3349, 0.5521, 0.7333], ["Ga", "2i", 0.3901, 0.1707, 0.8001], ["Ga", "2i", 0.4392, 0.8053, 0.9193], ["O", "2i", 0.0197, 0.8166, 0.3751], ["O", "2i", 0.2053, 0.3737, 0.7628], ["O", "2i", 0.2156, 0.7416, 0.6384], ["O", "2i", 0.2421, 0.0155, 0.8989], ["O", "2i", 0.2914, 0.242, 0.2027], ["O", "2i", 0.3017, 0.6357, 0.9125], ["O", "2i", 0.3774, 0.5219, 0.3713], ["O", "2i", 0.4108, 0.8005, 0.1148], ["O", "2i", 0.437, 0.8977, 0.3854]]}}, "notes_on_the_results": {"notes": ["Through its 7 O, Sr1 shares edges with 2 Sr and 3 Ga, and corners with 5 Sr and 6 Ga. Through its 6 O, Sr2 shares edges with 3 Sr and 2 Ga, and corners with 2 Sr (Sr–O–Sr 113 to 123°) and 6 Ga. Through its 7 O, Sr3 shares edges with 3 Sr and 3 Ga, and corners with 3 Sr and 6 Ga. Through its 4 O, each Ga shares edges with 1 to 3 Sr, and corners with 3 to 6 Sr and 3 to 4 Ga (Ga–O–Ga 106 to 127°).", "The relaxed crystal is itself among the listed phases, one from the Materials Project, and the Materials Project or the COD lists a sample in its space group.", "No moments survive from a start with parallel spins.", "The band gap is indirect, from a point near k = (0.44, 0.6, 0.19) to Γ. The least direct gap lies at Γ. Here k is in the reciprocal axes of the conventional cell."]}, "run_times": {"relaxation_and_ground_state": ["The learned potential PET-MAD, first guess at the structure, which DFT may not use (32 atoms): 26 s on 4 vCPUs (Intel Xeon).", "r²SCAN single point, 2 runs (32 atoms): 16 s (24 k-points, spin-polarised) and 20 s (90 k-points) on 16 vCPUs (AMD EPYC).", "r²SCAN relaxation (32 atoms, 24 k-points, 5 steps): 14 s on 16 vCPUs (AMD EPYC).", "r²SCAN single point with band energies, 2 runs (32 atoms, 24 k-points): 17 s (bands at 30 k-points) and 22 s (bands at 93 k-points) on 16 vCPUs (AMD EPYC).", "Together these used 25 vCPU-minutes."]}}